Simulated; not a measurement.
{"formula": "Mg4In5Bi2", "space_group": "P-1", "property": "electric field gradients and quadrupole couplings", "method": {"name": "r²SCAN", "program": "dft", "known_error": "In our tests on 74 crystals, 83 quadrupole couplings of various elements lay typically 10% from the measured ones, and within 25% four times in five, though small ones can be far off."}, "notes": ["The gradients are for atoms at rest. Vzz is the tensor's principal value of largest size. A coupling is the size of eQVzz/h, for the isotope's tabulated quadrupole moment Q (Stone, IAEA, INDC(NDS)-0833, 2021, and for Bi arXiv:2503.19488). A site's number counts its element's sites in the structure's order. The gradients are calculated with harder PAW data than usual, which can change the gradients at elements other than Bi by about a tenth.", "Spin–orbit coupling is left out, which can move the gradients at and beside In and Bi. In our tests it moved some heavy elements' by next to nothing, and Bi's in Bi₂Se₃ by over half."], "caution": "Some of these results are doubtful; see the notes after them.", "structure": {"cell": {"a": 5.939, "b": 6.13, "c": 8.333, "alpha": 102.9, "beta": 83.6, "gamma": 104.85}, "sites": [["Mg", "2i", 0.0384, 0.8265, 0.6283], ["Mg", "2i", 0.4934, 0.9149, 0.1663], ["In", "1a", 0, 0, 0], ["In", "2i", 0.4503, 0.2361, 0.5073], ["In", "2i", 0.4591, 0.4003, 0.1678], ["Bi", "2i", 0.0054, 0.6361, 0.2589]], "relaxed_in": "r²SCAN", "starting_structure": "a calculated one from the Alexandria database"}, "values": {"sites": {"Mg1": {"Vzz_1e21_V_per_m2": -0.84, "asymmetry": 0.37, "isotope": "25Mg", "quadrupole_coupling_size_MHz": 4.05, "highest_NQR_line_MHz": 1.18}, "Mg2": {"Vzz_1e21_V_per_m2": 0.7, "asymmetry": 0.49, "isotope": "25Mg", "quadrupole_coupling_size_MHz": 3.35, "highest_NQR_line_MHz": 0.963}, "In1": {"Vzz_1e21_V_per_m2": -17.0, "asymmetry": 0.76, "isotope": "115In", "quadrupole_coupling_size_MHz": 318, "highest_NQR_line_MHz": 50.4}, "In2": {"Vzz_1e21_V_per_m2": 6.23, "asymmetry": 0.64, "isotope": "115In", "quadrupole_coupling_size_MHz": 116, "highest_NQR_line_MHz": 18.7}, "In3": {"Vzz_1e21_V_per_m2": 9.16, "asymmetry": 0.97, "isotope": "115In", "quadrupole_coupling_size_MHz": 171, "highest_NQR_line_MHz": 26.2}, "Bi": {"Vzz_1e21_V_per_m2": 40.0, "asymmetry": 0.78, "Vzz_axis": "towards a neighbouring In", "isotope": "209Bi", "quadrupole_coupling_size_MHz": 408, "highest_NQR_line_MHz": 64.5}}}, "ground_state": {"method": "r²SCAN", "program": "dft", "energy_above_hull_meV_per_atom": 120, "magnetic_order": "none"}, "notes_on_the_results": {"notes": ["By Löwdin's projections, Bi's p orbital along the axis of Vzz holds 1.04 electrons, and the two across it 1.31 each on average. These counts move charge from anions to cations, so they compare only between sites with like neighbours, and to about 0.03 electron. In our tests such counts followed large changes of a gradient, but not always those of about 10%.", "At Mg1, Mg2, In1, In2 and In3, a coarser mesh of k-points may change the gradient by up to a quarter, or by 0.04 × 10²¹ V/m² where it is small.", "Where the asymmetry is near 1, Vzz's sign and axis say little.", "The remaining notes are on the crystal's structure and ground state.", "The crystal's relaxation moved far from the starting structure."]}, "run_times": {"this_property": ["r²SCAN single point with electric field gradients, 2 runs (11 atoms, 800 eV cutoff): 51 s (336 k-points) and 88 s (726 k-points) on 16 vCPUs (AMD EPYC).", "r²SCAN single point (11 atoms, 336 k-points): 27 s on 16 vCPUs (AMD EPYC).", "Together these used 44 vCPU-minutes."]}}